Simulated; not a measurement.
{"step": "ScCp2Cl* → Sc(cyclo[CCHCHCHCH])CpCl* + H*", "abbreviations": {"Cp": "cyclopentadienyl, C5H5"}, "face": "Al₃Sc(111)", "about": "Part of a network of reactions for the thermal atomic layer deposition of Al3Sc on itself. The slab was cut from the crystal at rev-vdW-DF2's lattice (a = 4.094 Å), and is 7.3 Å thick, with its lowest 50% of atoms held and Al and Sc outermost. In rev-vdW-DF2 it had the lowest surface energy of 9 endings of 5 low-index faces that aren't polar, each in its smallest cell, at chemical potentials midway between those of the film's equilibria with its two neighbouring solids. In rev-vdW-DF2's tests of this slab with Cl, CO and an adatom, a finer k-mesh than the energies' moved an energy of adsorption by up to 0.03 eV (2.3%), a wider cell (where the site was the same) by 0.04 eV (2.8%), and more held layers by 0.11 eV (7.6%), where the percentages are of those energies' mean size.", "method": "Plane-wave PAW DFT in our DFT code. rev-vdW-DF2 made the structures and vibrations, from starts that learned potentials proposed, and r²SCAN+rVV10, optB88-vdW and RPBE are single points on those structures. optB88-vdW is close kin to rev-vdW-DF2, so their agreement shows little, and RPBE has no dispersion, so it binds large fragments too weakly. A star marks what is adsorbed. Each fragment is alone in its cell on a clean face, where a film that grows is crowded and rough. Energies are electronic, with no zero-point energy unless they say so. The slab is Al84Sc28, with its lowest 56 atoms held, in a cell of 2.03 nm² by 27.5 Å, with a dipole correction. Its k-mesh is 2×2 shifted for structures and 2×2 shifted for energies, which are extrapolated from a Gaussian smearing of 0.2 eV. Each energy had a search for lower electronic states. rev-vdW-DF2's also tested for a magnet, and the other methods have spin only where it found one. Wavenumbers are with the slab held still, so by the reduced mass the stretch of a bond to one of its atoms is too low, by up to about half where that atom is much the lighter. Reactants and products are each at their lowest found, and apart, from runs that aren't among those timed here. For a metal complex that any cycle doses, a whole silane, H2, O2, O3 and N2O, that is only among the forms in which it lands from the gas. Free molecules and solids were relaxed in rev-vdW-DF2 too, in cells and meshes of their own, and each method has one cutoff for them and the slab. Atoms count as bonded within 1.22 times the sum of their covalent radii plus 0.1 Å, and hollows of different stacking aren't told apart.", "search": "The learned potential PET-MAD began 18 scans and 40 guesses with the bonds half made, and refined the lowest, which it also tried at 24 other places. Another learned potential climbed from 32 copies of the lowest tops. DFT tried 4 of the lowest paths, and a lower one may exist. Moves between sites and conformers are taken to be faster than the step. One calculator jumped between all these structures, which is the likely cause of any warning on its trajectory's energy.", "known_errors": ["Against 15 barriers of small molecules on Ru, Rh, Ir and NiAl, derived from measurements (three are those of functionals that match molecular beams, one of them RPBE), the mean absolute error was 0.41 eV (46% of the mean size) in rev-vdW-DF2, 0.50 (55%) in r²SCAN+rVV10, 0.35 (39%) in optB88-vdW and 0.16 (18%) in RPBE. On average rev-vdW-DF2 put the 7 from the gas 0.56 eV (77%) too low, the 5 splittings on the surface 0.29 eV (31%) too low and the 3 recombinations 0.28 eV (22%) too high. In rev-vdW-DF2, 29 differences between them of over 0.2 eV (0.87 on average) were 58% off, and 86% had the right sign. So rev-vdW-DF2 missed our pass mark (0.2 eV and 25%, with differences under 50% off and 85% right in sign). RPBE met it. Trends between faces are barely tested. No measured case had a halogen, a precursor or a large ligand, or was on Mo or a silicide.", "In all 26 whole reactions that were checked against tabulated enthalpies (of metal halides, carbonyls and RuO₄), all four methods put the way from the gaseous precursor to the film too far uphill, by a mean 1.6 to 1.9 eV a molecule (47% to 57% of the mean size). Their spread doesn't show this error, and how it's shared among the steps is unknown.", "A random 162 steps were searched again on PET-MAD alone, about three times as hard and from another seed. In rev-vdW-DF2 its top was over 0.1 eV lower (about 14% of a typical barrier) in 24, and that much higher in 11. Only 10 of the lower ones were converged saddles that lead to the products, and those were at most 0.5 eV lower.", "As a test of the program alone, VASP made r²SCAN+rVV10 single points on the same structures for 1099 steps of smaller fragments without spin. Its barriers differed from our DFT code's by a mean 0.004 eV (0.6% of their mean size), and by at most 0.03."], "outcome": "The top is a saddle that was converged on DFT's forces, with a negative curvature along its mode. DFT relaxations from its two sides gave the structures before and after it. Those could stop at 0.05 eV/Å, so either may be a shelf and no true minimum.", "top_above_the_reactants_eV": {"rev-vdW-DF2": 0.59, "r²SCAN+rVV10": 0.58, "optB88-vdW": 0.68, "RPBE": 1.12, "range": "0.54 eV, 73% of their mean size (0.10 eV without RPBE)"}, "top_above_the_free_molecule_eV": {"rev-vdW-DF2": -0.81, "r²SCAN+rVV10": -0.83, "optB88-vdW": -0.83, "RPBE": 0.96, "range": "1.79 eV, 209% of their mean size (0.02 eV without RPBE)", "signs": "differ, but only by RPBE's"}, "reaction_energy_eV": {"rev-vdW-DF2": -0.92, "r²SCAN+rVV10": -0.94, "optB88-vdW": -0.83, "RPBE": -0.19, "range": "0.75 eV, 104% of their mean size (0.11 eV without RPBE)", "signs": "agree"}, "rates": {"about": "By transition-state theory, at kT/h over the highest in free energy of the top and the two sides, with no tunnelling, diffusion or count of equivalent paths. Where two fragments meet, a constant is per site, and is to be multiplied by both coverages. The adsorbate's atoms vibrate harmonically on a rigid slab, with imaginary modes and those under 50 cm⁻¹ raised to that, which understates the entropy of what is loosely bound.", "°C": [200, 300, 400], "forward": {"rev-vdW-DF2_zero_point_change_to_the_top_eV": -0.21, "rev-vdW-DF2_prefactor_over_the_top_at_300_°C_per_s": "1.2e+12", "log10_rate_constant_per_s": {"rev-vdW-DF2": [7.9, 8.7, 9.3], "r²SCAN+rVV10": [8.0, 8.7, 9.3], "optB88-vdW": [7.0, 7.9, 8.6], "RPBE": [2.3, 4.0, 5.3], "range": [5.7, 4.7, 4.0], "range_without_RPBE": [1.0, 0.8, 0.7]}}, "backward": {"rev-vdW-DF2_zero_point_change_to_the_top_eV": -0.02, "rev-vdW-DF2_prefactor_over_the_top_at_300_°C_per_s": "8.6e+12", "log10_rate_constant_per_s": {"rev-vdW-DF2": [-3.0, -0.1, 1.8], "r²SCAN+rVV10": [-3.1, -0.3, 1.7], "optB88-vdW": [-3.0, -0.2, 1.8], "RPBE": [-0.9, 1.6, 3.3], "range": [2.2, 1.9, 1.6], "range_without_RPBE": [0.1, 0.2, 0.1]}}, "from_the_gas": {"about": "Of an ideal gas that is trapped at every collision, and then either leaves or takes this step, on 15 sites a nm².", "collisions_per_site_and_s_at_10_Pa": [5600.0, 5100.0, 4700.0], "log10_chance_per_collision": {"rev-vdW-DF2": [0.0, 0.0, 0.0], "r²SCAN+rVV10": [0.0, 0.0, 0.0], "optB88-vdW": [0.0, 0.0, 0.0], "RPBE": [-14.3, -12.7, -11.5], "range": [14.3, 12.7, 11.5], "range_without_RPBE": [0.0, 0.0, 0.0]}}}, "in_rev-vdW-DF2": {"apart": {"ScCp2Cl*": "Cl to 1 Sc", "Sc(cyclo[CCHCHCHCH])CpCl*": "Sc to 3 Al; C to 1 Al and 1 Sc; C to 1 Sc (×4); Cl to 1 Sc", "H*": "H to 2 Al and 1 Sc"}, "along_the_path": {"before": {"eV_against_the_top_on_the_structures_mesh": -0.46, "parting_C12–H13_Å": 1.09, "bonded": "Sc to 1 Al; Cl to 1 Sc"}, "top": {"eV_against_the_top_on_the_structures_mesh": 0.0, "parting_C12–H13_Å": 1.34, "bonded": "Sc to 2 Al; C to 1 Al and 1 Sc; H to 1 Al and 1 Sc; Cl to 1 Sc"}, "after": {"eV_against_the_top_on_the_structures_mesh": -1.03, "parting_C12–H13_Å": 2.79, "bonded": "Sc to 2 Al; C to 1 Al and 1 Sc; H to 2 Al and 1 Sc; Cl to 1 Sc"}}, "at_the_top": {"bonds_to_the_slab_Å": {"Sc1–Al(s)": [3.14, 3.2], "C12–Al(s)": [2.23], "C12–Sc(s)": [2.62], "H13–Al(s)": [2.0], "H13–Sc(s)": [2.05], "Cl22–Sc(s)": [2.5]}, "own_bonds_Å": {"Sc1–C2": 2.48, "Sc1–C4": 2.46, "C2–C4": 1.42, "Sc1–C6": 2.49, "C4–C6": 1.42, "Sc1–C8": 2.53, "C6–C8": 1.41, "Sc1–C10": 2.52, "C2–C10": 1.42, "C8–C10": 1.42, "Sc1–C12": 2.51, "C12–H13": 1.34, "Sc1–C14": 2.48, "C12–C14": 1.47, "Sc1–C16": 2.54, "C14–C16": 1.41, "Sc1–C18": 2.54, "C16–C18": 1.42, "Sc1–C20": 2.53, "C12–C20": 1.46, "C18–C20": 1.4, "Sc1–Cl22": 2.59}, "bader_charge_e": -1.0, "bader_charges_e": {"Sc1": 1.62, "C2": -0.13, "C4": -0.15, "C6": -0.15, "C8": -0.15, "C10": -0.15, "C12": -0.69, "C14": -0.22, "C16": -0.1, "C18": -0.12, "C20": -0.12, "Cl22": -0.73}, "work_function_eV": {"clean": 4.43, "with_it": 4.02}, "d_band_centre_of_the_bonded_atoms_when_clean_eV": 1.96, "largest_move_of_a_slab_atom_Å": 0.23, "wavenumbers_cm-1": "711i 34 52 62 66 80 119 129 140 166 190 207 221 229 245 274 297 317 355 545 577 596 600 715 755 757 771 778 788 826 827 828 831 841 864 877 880 979 982 1008 1034 1038 1053 1054 1097 1125 1125 1237 1247 1263 1352 1356 1359 1394 1417 1425 1428 3052 3068 3107 3113 3127 3128 3140 3142 3151", "structure_Å": "Sc1 0.00 0.00 2.75; C2 -0.73 1.68 4.42; H3 0.01 2.37 4.80; C4 -1.03 0.39 4.95; H5 -0.56 -0.06 5.82; C6 -2.05 -0.19 4.15; H7 -2.51 -1.16 4.29; C8 -2.39 0.74 3.14; H9 -3.21 0.64 2.43; C10 -1.57 1.89 3.30; H11 -1.59 2.79 2.68; C12 1.31 -1.93 1.82; H13 2.17 -2.72 1.18; C14 0.19 -2.47 2.59; H15 -0.67 -3.00 2.18; C16 0.39 -2.20 3.96; H17 -0.28 -2.50 4.76; C18 1.59 -1.46 4.10; H19 2.00 -1.06 5.02; C20 2.16 -1.31 2.83; H21 3.11 -0.81 2.61; Cl22 1.85 1.80 2.51; Al(s) 1.21 -0.81 -0.10; Al(s) -0.87 1.00 -0.10; Sc(s) 0.86 -3.66 -0.09; Al(s) 3.67 -2.92 -0.14; Sc(s) 1.87 1.97 0.02"}}, "notes": ["ScCp2Cl* is taken as it lands from the gas, with no full bond from its Sc to the slab. A form with one may be much lower, and may be the one in which it lands on another face.", "Whatever has over nine atoms other than H is in a wider cell than the rest. Each energy is taken against its own cell's clean slab."], "doubts": ["Some of these results are doubtful; see the notes after them."], "notes_on_the_results": {"doubts": ["Sc(cyclo[CCHCHCHCH])CpCl* has a ring that lies on the slab, and holds its Sc by only one carbon, so it's well on the way to splitting."]}, "run_times": ["a search for a fragment's poses with the learned potential PET-MAD (134 atoms): 1,449 s on 16 vCPUs (Intel Xeon).", "a search for a step's saddles with the learned potential PET-MAD (134 atoms): 1,583 s on 16 vCPUs (AMD EPYC).", "rev-vdW-DF2 search for a saddle and its ends in our DFT code, with the learned potential PET-MAD choosing the steps, 2 runs (134 atoms): 1,339 to 2,212 s each on 16 vCPUs (Intel Xeon).", "rev-vdW-DF2 relaxation of a slab in our DFT code (112 atoms): 53 s on 16 vCPUs (AMD EPYC).", "rev-vdW-DF2 single point on a slab in our DFT code, with a search for lower electronic states, 3 runs (112 to 134 atoms): 47 to 405 s each on 16 vCPUs (AMD EPYC, Intel Xeon).", "r²SCAN+rVV10 single point on a slab in our DFT code, with a search for lower electronic states, 2 runs (112 to 134 atoms): 153 to 306 s each on 16 vCPUs (AMD EPYC, Intel Xeon).", "optB88-vdW single point on a slab in our DFT code, with a search for lower electronic states, 2 runs (112 to 134 atoms): 37 to 45 s each on 16 vCPUs (AMD EPYC).", "RPBE single point on a slab in our DFT code, with a search for lower electronic states, 2 runs (112 to 134 atoms): 37 to 47 s each on 16 vCPUs (AMD EPYC).", "searches for saddles and their ends with a learned potential, and not DFT (134 atoms): 26 s on one shared H100.", "rev-vdW-DF2 force constants of an adsorbate by finite differences in our DFT code, 4 runs (134 atoms): 656 to 1,623 s each on 16 vCPUs (AMD EPYC, Intel Xeon)."]}